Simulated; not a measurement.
{"formula": "MgZnO2", "space_group": "P3m1", "property": "lattice thermal conductivity", "of": {"temperature_K": 600}, "method": {"name": "the phonons' Boltzmann equation with three-phonon, four-phonon and isotope scattering, and wave-like tunnelling between branches, on forces from r²SCAN", "program": "The DFT code, phono3py 4.13 and FourPhonon 1.3, with our own scripts for the force constants", "known_error": "In our test of r²SCAN near 300 K on 7 crystals with such strongly damped phonons, it was typically a factor of 1.4 from the measured value, and mostly too low."}, "notes": ["The crystal is taken as perfectly ordered, and any mixing of its elements on one kind of site, as in a solid solution, would usually lower the conductivity, and greatly if their masses differ widely.", "The conductivity is a mean over directions, for the perfect lattice as it is at 0 K, whether or not that survives to this temperature.", "The force constants were fitted to the forces in 150 randomly displaced supercells, with Born charges found by perturbation theory with r²SCAN.", "The strongest bonds set the cubic forces' share, which says little of a loosely held atom.", "The carriers' medians are weighted by the heat that each mode carries, and that of the free path needn't be the product of the other two. These medians follow whichever modes still carry the heat, so more scattering can raise them.", "Branches are counted from the lowest at each wavevector.", "The phonons' mesh has 3,971 wavevectors, and a listed mode's share of the heat is that of all its equivalent wavevectors together. The modes nearest Γ also stand for the longer waves that the mesh misses, so their shares, and those of the lowest frequencies, depend on the mesh. The four-phonon rates are sampled at random, so the lifetime and share of a mode that is scattered mostly that way can be far off.", "Tunnelling between branches is in the conductivity, and is left out of the shares of the heat and of the medians.", "The grains' walls are taken to scatter every phonon. The values by axis within one grain have the bulk crystal's tunnelling.", "An element's sites are numbered in the order in which the structure lists them.", "Wavevectors q are in the reciprocal axes of the conventional cell.", "The remaining notes are on the crystal's structure and ground state.", "The gap of an oxide of Zn, Cd, In or tetravalent Sn in r²SCAN is often half the real one."], "caution": "Some of these results are doubtful; see the notes after them.", "structure": {"cell": {"a": 3.092, "c": 5.162}, "sites": [["Mg", "1a", 0, 0, 0], ["Zn", "1b", "1/3", "2/3", 0.4734], ["O", "1b", "1/3", "2/3", 0.834], ["O", "1c", "2/3", "1/3", 0.2823]], "relaxed_in": "r²SCAN", "starting_structure": "a calculated one from the Alexandria database"}, "values": {"conductivity_W_per_m_K": 4.7, "conductivity_by_axis_W_per_m_K": {"a": 5.1, "b": 5.1, "c": 3.8}, "isotopically_pure_conductivity_W_per_m_K": 4.7, "conductivity_in_100_nm_grains_W_per_m_K": 4.1, "conductivity_by_axis_within_one_100_nm_grain_W_per_m_K": {"a": 4.6, "b": 4.6, "c": 2.9}, "frequency_below_which_heat_is_carried_in_100_nm_grains_cm-1": {"50%": 134, "90%": 405}, "percent_of_heat_by_the_lowest_three_branches_in_100_nm_grains": 59, "lattice_thermal_diffusivity_mm2_per_s": 1.3, "isochoric_heat_capacity_MJ_per_m3_K": 3.62, "heat_carriers": {"median_free_path_nm": 4.2, "median_speed_km_per_s": 3.3, "median_lifetime_ps": 1.2, "percent_of_heat_capacity_that_carries_half_the_heat": 3.7}, "frequency_below_which_heat_is_carried_cm-1": {"50%": 117, "90%": 374}, "percent_of_heat_by_frequency_cm-1": {"0 to 100": 44, "100 to 200": 33, "200 to 300": 11, "300 to 400": 3, "400 to 500": 3, "500 to 600": 3, "over 600": 3}, "percent_of_heat_by_branch": {"1": 14, "2": 30, "3": 20, "4": 13, "5": 11, "6": 1, "7 to 12": 11}, "modes_that_carry_the_most_heat": [{"branch": 3, "at": "q = (0, 0, 1/11)", "equivalent_wavevectors": 2, "frequency_cm-1": 48, "speed_km_per_s": 8.1, "lifetime_ps": 23, "percent_of_heat": 3.3}, {"branch": 2, "at": "q = (1/19, 0, 0)", "equivalent_wavevectors": 6, "frequency_cm-1": 20, "speed_km_per_s": 3.3, "lifetime_ps": 43, "percent_of_heat": 3.2}, {"branch": 3, "at": "q = (0, 1/19, 1/11)", "equivalent_wavevectors": 6, "frequency_cm-1": 57, "speed_km_per_s": 6.5, "lifetime_ps": 8.9, "percent_of_heat": 2.1}, {"branch": 3, "at": "q = (1/19, 0, 0)", "equivalent_wavevectors": 6, "frequency_cm-1": 42, "speed_km_per_s": 6.2, "lifetime_ps": 7.4, "percent_of_heat": 1.9}, {"branch": 2, "at": "q = (1/19, 0, 1/11)", "equivalent_wavevectors": 6, "frequency_cm-1": 37, "speed_km_per_s": 4.4, "lifetime_ps": 12, "percent_of_heat": 1.3}, {"branch": 3, "at": "q = (1/19, 0, 1/11)", "equivalent_wavevectors": 6, "frequency_cm-1": 59, "speed_km_per_s": 6.4, "lifetime_ps": 4.6, "percent_of_heat": 1.1}, {"branch": 2, "at": "q = (1/19, 1/19, 1/11)", "equivalent_wavevectors": 12, "frequency_cm-1": 43, "speed_km_per_s": 3.7, "lifetime_ps": 8.6, "percent_of_heat": 1.1}, {"branch": 2, "at": "q = (2/19, 0, 1/11)", "equivalent_wavevectors": 6, "frequency_cm-1": 50, "speed_km_per_s": 4.0, "lifetime_ps": 15, "percent_of_heat": 1.1}], "heat_capacity_weighted_anharmonic_linewidth_percent_of_frequency": 6.1, "cubic_forces_at_classical_thermal_displacements_percent_of_harmonic": 27, "four_phonon_percent_of_heat_carrying_phonons_scattering": 19, "tunnelling_percent_of_conductivity": 10}, "ground_state": {"method": "r²SCAN", "program": "dft", "energy_above_hull_meV_per_atom": 89, "magnetic_order": "none"}, "notes_on_the_results": {"notes": ["The conductivity would be 23% higher without four-phonon scattering, and 4% lower in the relaxation-time approximation.", "Our own correction for the longest sound waves, which phono3py's mesh samples poorly, gives 6% of the conductivity.", "Tunnelling isn't calculated again for the mean values without four-phonon scattering, with one isotope of each element and in grains, but is held at 0.48 W/(m K).", "By the fitted force constants, the lowest optical mode at Γ is 110 cm⁻¹, moving the atoms mostly perpendicular to c, with 40% of its kinetic energy on Mg, 34% on Zn and 26% on O (25% on O1); and the lowest mode of the waves that double the cell, at A, is 56 cm⁻¹, moving the atoms mostly perpendicular to c, with 71% of its kinetic energy on Zn, 17% on O and 12% on Mg.", "At 600 K its phonons are strongly damped. Heat then also shifts their frequencies, which is left out, and can change the value by a third or more.", "A separate calculation of its harmonic spectrum, by frozen waves, found no imaginary mode at its own wavevectors.", "The remaining notes are on the crystal's structure and ground state.", "Another structure of this formula, one from the Materials Project in space group R-3m, lies 39 meV per atom below the crystal."]}, "run_times": {"this_property": ["Drawing of randomly displaced supercells: 1 s on 4 vCPUs (Intel Xeon).", "r²SCAN single point, 154 runs: from 6 s (16 atoms, 2×2×2 k-mesh) to 25 s (32 atoms, 24 k-points) on 4 vCPUs (AMD EPYC), summing to 27 min.", "r²SCAN DFPT permittivity and Born charges with their ground state (4 atoms, 450 k-points, further k-points of its own for the field's response): 18 s on 4 vCPUs (AMD EPYC).", "phono3py and FourPhonon, phonon Boltzmann transport with three-phonon scattering and randomly sampled four-phonon processes, after a fit of force constants to given forces (4 atoms, 3,971 three-phonon q-points): 4.5 min on 16 vCPUs (AMD EPYC).", "Together these used 3.0 vCPU-hours."]}}